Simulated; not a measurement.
{"material": "amorphous Si₂Y₂O₇ on InGaAs₂", "family": "amorphous insulators on silicon, germanium and other cubic channels", "design": {"channel": "InGaAs2", "host": "Y", "guest": "Si", "share": 0.5, "nitrogen": 0}, "what": "one periodic stack of amorphous Si₂Y₂O₇ and InGaAs₂(001), with two interfaces", "formula": "Ga24In24Y26As40O103Si26", "method": "A stack is periodic, with two abrupt interfaces on InGaAs₂(001), and has no native oxide, interlayer, hydrogen or fixed charge. Both of the channel's faces end in Ga and In. The insulator has just enough extra anions to take the electrons of the faces' cut bonds. The channel is an unstrained, ordered cell of eight atoms, and not a random alloy. The insulator was melted and quenched between the faces by the learned potential PET-MAD, with every mass set to 25 u, under restraints that keep the channel whole, its back bonds free of anions, the anions apart and the film unpolarised. Then r²SCAN relaxed it for up to about eight steps at one k-point, with the channel's inner planes held, and lined up the two sides by the potentials at their atoms. The insulator's edges are medians over 6 cells of the glass alone, which PET-MAD quenched and r²SCAN relaxed. They are from PBE0 with 1/ε∞ of exact exchange, in one snapshot of PET-MAD's zero-point and 300 K vibrations. The channel's edges are HSE06's at r²SCAN's lattice, with the valence edge raised as spin–orbit coupling raises r²SCAN's. The code is our DFT code, but for the channel's lattice and spin–orbit shift and the glass's ε∞, which are VASP's.", "check_against_measurements": {"summary": "This method failed its check, against internal photoemission from one group on 12 channels and photoemission from seven groups on silicon. Between channels, a change in the insulator's conduction edge over the channel's valence edge was 0.68 eV off (root mean square), where 0.5 was allowed and predicting no change gives 0.70. A change of insulator was 0.69 eV off for electrons, against 0.64, and 0.87 for holes, against 0.92. Without silica, both were about twice as far off as predicting no change. Against internal photoemission, the conduction edges of insulators other than silica lay 0.5 eV too low on silicon, on average, and 0.5 eV too high on germanium. Barriers for holes were 0.7 eV too high on average, and Al₂O₃'s and HfO₂'s on silicon 0.9 to 2.3 eV too high. Nine of the alloy channels weren't compared, SiGe among them. The channel's gap, which the barrier for electrons subtracts, is unchecked, as are the density, the permittivity and the bonds.", "properties": {}}, "caveats": ["The potential feels no long-range field, and it sets where the ions near the interface end up, and so the interface's dipole. Melting eight pairs again in r²SCAN moved their mean barriers by up to 0.7 eV, and the standard errors leave that out.", "A stack has a gap if r²SCAN gives it over 0.3 eV at its one k-point. The others are averaged in, and the mean is unsound if they are the majority.", "By our own rule, a cell is partly crystallised if its cations' strongest Bragg peak is over half a perfect crystal's. Glassy ones have 0.15 to 0.4 of it, and some lie between.", "The hybrid's gaps of these glasses can miss those of real films by about 2 eV either way. Silica's is 9.9 eV against a measured 8.9 (Afanas'ev and Stesmans, 2000)."], "this_stack": {"electron_barrier_ev": 3.33, "hole_barrier_ev": 3.447, "r2scan_gap_at_one_k_point_ev": 1.531}, "mean_of_all_stacks": {"electron_barrier_ev": 3.57, "hole_barrier_ev": 3.207, "percent_with_a_gap": 100.0}, "partly_crystallised": false, "strongest_bragg_peak_of_the_cations": 0.177, "mean_atom_of_the_channel_faces": {"bonds_to_insulator_anions": 2.0, "bonds_to_insulator_cations": 0.0, "bonds_along_the_face": 0.0, "share_with_under_four_bonds": 0.0}, "largest_force_left_ev_angstrom": 0.113, "quench_ps": 13.8, "structure_from_learned_potential": {"lattice_angstrom": [[11.782, 0.0, 0.0], [0.0, 11.782, 0.0], [0.0, 0.0, 32.313]], "sites_fractional": [["Ga", 0.9879, 0.9997, 0.4564], ["In", 0.299, 0.2912, 0.4512], ["Ga", 0.051, 0.5211, 0.4543], ["In", 0.2301, 0.7493, 0.4592], ["Ga", 0.5298, 0.0352, 0.452], ["In", 0.7361, 0.2514, 0.4547], ["Ga", 0.4861, 0.5111, 0.4475], ["In", 0.7892, 0.7871, 0.4568], ["As", 0.1287, 0.3763, 0.4075], ["As", 0.3967, 0.137, 0.4075], ["As", 0.1074, 0.8766, 0.4111], ["As", 0.3809, 0.6499, 0.4086], ["As", 0.6109, 0.3809, 0.4081], ["As", 0.8828, 0.1343, 0.4113], ["As", 0.6296, 0.8839, 0.4115], ["As", 0.8991, 0.6291, 0.4153], ["Ga", 0.0036, 0.2538, 0.3648], ["In", 0.2503, 0.0016, 0.3669], ["Ga", 0.0024, 0.7507, 0.3645], ["In", 0.2576, 0.5098, 0.3637], ["Ga", 0.506, 0.2565, 0.3614], ["In", 0.7566, 0.0072, 0.3637], ["Ga", 0.5071, 0.7592, 0.3644], ["In", 0.7567, 0.5059, 0.3667], ["As", 0.1151, 0.125, 0.319], ["As", 0.385, 0.375, 0.319], ["As", 0.1151, 0.625, 0.319], ["As", 0.385, 0.875, 0.319], ["As", 0.6151, 0.125, 0.319], ["As", 0.885, 0.375, 0.319], ["As", 0.6151, 0.625, 0.319], ["As", 0.885, 0.875, 0.319], ["Ga", 0.0, 0.0, 0.2735], ["In", 0.25, 0.25, 0.2735], ["Ga", 0.0, 0.5, 0.2735], ["In", 0.25, 0.75, 0.2735], ["Ga", 0.5, 0.0, 0.2735], ["In", 0.75, 0.25, 0.2735], ["Ga", 0.5, 0.5, 0.2735], ["In", 0.75, 0.75, 0.2735], ["As", 0.1151, 0.375, 0.2279], ["As", 0.385, 0.125, 0.2279], ["As", 0.1151, 0.875, 0.2279], ["As", 0.385, 0.625, 0.2279], ["As", 0.6151, 0.375, 0.2279], ["As", 0.885, 0.125, 0.2279], ["As", 0.6151, 0.875, 0.2279], ["As", 0.885, 0.625, 0.2279], ["Ga", 0.0, 0.25, 0.1823], ["In", 0.25, 0.0, 0.1823], ["Ga", 0.0, 0.75, 0.1823], ["In", 0.25, 0.5, 0.1823], ["Ga", 0.5, 0.25, 0.1823], ["In", 0.75, 0.0, 0.1823], ["Ga", 0.5, 0.75, 0.1823], ["In", 0.75, 0.5, 0.1823], ["As", 0.1151, 0.125, 0.1367], ["As", 0.385, 0.375, 0.1367], ["As", 0.1151, 0.625, 0.1367], ["As", 0.385, 0.875, 0.1367], ["As", 0.6151, 0.125, 0.1367], ["As", 0.885, 0.375, 0.1367], ["As", 0.6151, 0.625, 0.1367], ["As", 0.885, 0.875, 0.1367], ["Ga", 0.9942, 0.004, 0.092], ["In", 0.2461, 0.2539, 0.0904], ["Ga", 0.0005, 0.5005, 0.0923], ["In", 0.247, 0.7544, 0.0899], ["Ga", 0.4985, 0.0031, 0.0884], ["In", 0.7444, 0.2479, 0.088], ["Ga", 0.5033, 0.497, 0.092], ["In", 0.7464, 0.7512, 0.0907], ["As", 0.1081, 0.3796, 0.0447], ["As", 0.3771, 0.1308, 0.0423], ["As", 0.1095, 0.8881, 0.0458], ["As", 0.383, 0.6171, 0.0493], ["As", 0.6072, 0.375, 0.0418], ["As", 0.8722, 0.1072, 0.0417], ["As", 0.6176, 0.8737, 0.0414], ["As", 0.8778, 0.615, 0.0473], ["Ga", 0.9772, 0.2549, 0.0043], ["In", 0.207, 0.045, 0.9993], ["Ga", 0.9925, 0.7499, 0.009], ["In", 0.2698, 0.4823, 0.0012], ["Ga", 0.4719, 0.2691, 0.9949], ["In", 0.7813, 0.9441, 0.99], ["Ga", 0.5031, 0.7303, 0.0042], ["In", 0.7653, 0.4749, 0.9977], ["Y", 0.4905, 0.4316, 0.706], ["O", 0.2584, 0.5565, 0.9417], ["O", 0.5476, 0.1998, 0.9537], ["O", 0.3206, 0.9513, 0.7504], ["O", 0.8097, 0.3574, 0.4971], ["O", 0.6, 0.6389, 0.9743], ["Y", 0.1451, 0.252, 0.9182], ["O", 0.5695, 0.7429, 0.743], ["O", 0.0404, 0.6529, 0.7361], ["Si", 0.6554, 0.8487, 0.7353], ["O", 0.7107, 0.7534, 0.5147], ["O", 0.0676, 0.6247, 0.9068], ["O", 0.5041, 0.5583, 0.6589], ["O", 0.5275, 0.5396, 0.9033], ["O", 0.7546, 0.5336, 0.9323], ["O", 0.0601, 0.2401, 0.7674], ["Si", 0.0707, 0.4888, 0.894], ["Y", 0.5596, 0.4147, 0.5527], ["O", 0.7582, 0.8637, 0.768], ["O", 0.5821, 0.9646, 0.7342], ["Y", 0.6271, 0.0621, 0.7936], ["Y", 0.329, 0.0607, 0.8765], ["O", 0.2209, 0.7792, 0.9256], ["Y", 0.8454, 0.3504, 0.9053], ["O", 0.0952, 0.1739, 0.9765], ["O", 0.7643, 0.4621, 0.8419], ["O", 0.3115, 0.2347, 0.8983], ["O", 0.495, 0.9315, 0.8152], ["Y", 0.6326, 0.3454, 0.8186], ["Y", 0.7719, 0.2964, 0.6127], ["Y", 0.0334, 0.2719, 0.6937], ["O", 0.465, 0.1766, 0.5519], ["O", 0.247, 0.6202, 0.5796], ["Si", 0.3399, 0.2319, 0.702], ["Y", 0.9104, 0.8487, 0.8076], ["O", 0.5866, 0.6056, 0.5593], ["Si", 0.0106, 0.1127, 0.8617], ["Si", 0.0377, 0.5277, 0.7584], ["O", 0.2718, 0.9486, 0.8247], ["O", 0.4858, 0.758, 0.51], ["O", 0.9157, 0.3832, 0.5695], ["O", 0.6715, 0.7235, 0.9022], ["O", 0.356, 0.7295, 0.7064], ["O", 0.8175, 0.6563, 0.6651], ["O", 0.4066, 0.8796, 0.8962], ["O", 0.421, 0.9195, 0.5641], ["Si", 0.8118, 0.7951, 0.6604], ["O", 0.0731, 0.8692, 0.7788], ["O", 0.8607, 0.3312, 0.9757], ["O", 0.8826, 0.9164, 0.4874], ["Y", 0.1626, 0.9596, 0.592], ["O", 0.1642, 0.1156, 0.5557], ["O", 0.4328, 0.9678, 0.4862], ["O", 0.0194, 0.0067, 0.6427], ["Y", 0.1593, 0.3413, 0.8145], ["O", 0.3885, 0.4259, 0.4803], ["O", 0.8561, 0.2957, 0.7188], ["O", 0.5021, 0.7541, 0.6149], ["Y", 0.3265, 0.9921, 0.6801], ["O", 0.9674, 0.4816, 0.8603], ["Y", 0.1849, 0.7706, 0.7418], ["O", 0.1456, 0.3759, 0.5815], ["O", 0.9021, 0.8688, 0.8779], ["O", 0.107, 0.6662, 0.9851], ["O", 0.9824, 0.0518, 0.8173], ["Si", 0.4044, 0.8684, 0.5178], ["Si", 0.5946, 0.6758, 0.5167], ["O", 0.0114, 0.2527, 0.8605], ["O", 0.9207, 0.0318, 0.5744], ["Si", 0.8726, 0.5367, 0.8281], ["O", 0.1387, 0.5084, 0.79], ["Y", 0.7916, 0.9134, 0.5537], ["Y", 0.6461, 0.6249, 0.6233], ["O", 0.0434, 0.4477, 0.7178], ["O", 0.4003, 0.8126, 0.9748], ["O", 0.0272, 0.5709, 0.5935], ["Y", 0.6212, 0.0649, 0.6766], ["Si", 0.7192, 0.2752, 0.7174], ["Si", 0.3831, 0.26, 0.7946], ["O", 0.991, 0.412, 0.644], ["O", 0.7817, 0.8113, 0.6121], ["O", 0.3703, 0.303, 0.7457], ["O", 0.5061, 0.2028, 0.799], ["O", 0.269, 0.0832, 0.6257], ["Si", 0.0152, 0.953, 0.6895], ["Si", 0.931, 0.3556, 0.519], ["Y", 0.1554, 0.0499, 0.7718], ["Si", 0.0276, 0.4292, 0.5963], ["O", 0.3865, 0.4033, 0.5689], ["O", 0.6094, 0.1459, 0.4859], ["Si", 0.4396, 0.6939, 0.7453], ["Y", 0.8897, 0.1719, 0.7722], ["O", 0.5385, 0.3097, 0.8784], ["Y", 0.3079, 0.2275, 0.5847], ["Si", 0.8204, 0.9791, 0.887], ["O", 0.1442, 0.9097, 0.6975], ["Si", 0.4411, 0.8757, 0.6108], ["O", 0.7459, 0.2097, 0.8114], ["O", 0.2738, 0.8297, 0.5129], ["O", 0.6484, 0.0207, 0.5515], ["O", 0.2748, 0.1776, 0.8047], ["O", 0.675, 0.4469, 0.6056], ["Y", 0.5817, 0.8976, 0.8812], ["Y", 0.9918, 0.5837, 0.6722], ["Si", 0.329, 0.8607, 0.9368], ["O", 0.3681, 0.7611, 0.7838], ["Y", 0.3875, 0.4104, 0.8965], ["O", 0.9917, 0.2325, 0.5165], ["Y", 0.8611, 0.7117, 0.9092], ["O", 0.6668, 0.2669, 0.6707], ["O", 0.8893, 0.8053, 0.9697], ["O", 0.8715, 0.6718, 0.8376], ["O", 0.441, 0.139, 0.6957], ["Si", 0.1171, 0.174, 0.514], ["O", 0.7362, 0.9569, 0.9261], ["O", 0.7806, 0.0578, 0.6385], ["O", 0.7221, 0.2232, 0.9028], ["O", 0.7028, 0.8421, 0.6871], ["O", 0.0271, 0.4052, 0.9299], ["O", 0.6424, 0.365, 0.7438], ["O", 0.593, 0.5721, 0.483], ["O", 0.3507, 0.333, 0.6686], ["O", 0.1074, 0.0812, 0.4775], ["Y", 0.2468, 0.475, 0.533], ["Si", 0.3709, 0.9014, 0.7949], ["Y", 0.3538, 0.6576, 0.6412], ["O", 0.3705, 0.366, 0.969], ["O", 0.9068, 0.0842, 0.8938], ["O", 0.7374, 0.9755, 0.8461], ["O", 0.9134, 0.511, 0.7812], ["O", 0.1332, 0.086, 0.8809], ["O", 0.6685, 0.2475, 0.5584], ["Si", 0.6264, 0.606, 0.926], ["O", 0.4445, 0.5596, 0.7497], ["O", 0.018, 0.4528, 0.5041], ["O", 0.3617, 0.3712, 0.8227], ["Si", 0.9089, 0.0763, 0.6213], ["O", 0.1733, 0.5928, 0.4789], ["O", 0.2157, 0.274, 0.5077], ["Si", 0.1293, 0.6692, 0.5991], ["O", 0.4939, 0.9683, 0.6417], ["O", 0.9385, 0.2066, 0.6334], ["Si", 0.5928, 0.1404, 0.5395], ["O", 0.9265, 0.8463, 0.6831], ["O", 0.9837, 0.0531, 0.7223], ["O", 0.1523, 0.6599, 0.6502], ["O", 0.2191, 0.1645, 0.7077], ["Si", 0.5865, 0.2016, 0.9057], ["O", 0.3107, 0.8508, 0.6283], ["O", 0.2786, 0.9894, 0.9436], ["O", 0.5368, 0.0832, 0.8841], ["O", 0.1847, 0.4295, 0.8767], ["O", 0.711, 0.1433, 0.7347], ["Si", 0.1697, 0.6607, 0.9412], ["O", 0.0858, 0.7908, 0.5855]]}, "structure_after_r2scan": {"lattice_angstrom": [[11.782, 0.0, 0.0], [0.0, 11.782, 0.0], [0.0, 0.0, 32.313]], "sites_fractional": [["Ga", 0.9888, 0.9938, 0.4574], ["In", 0.2914, 0.2872, 0.4504], ["Ga", 0.0431, 0.5137, 0.4555], ["In", 0.2284, 0.7326, 0.4607], ["Ga", 0.5223, 0.0272, 0.4548], ["In", 0.728, 0.238, 0.4582], ["Ga", 0.4888, 0.5012, 0.4486], ["In", 0.7887, 0.7852, 0.4568], ["As", 0.1239, 0.3744, 0.4072], ["As", 0.394, 0.1319, 0.4088], ["As", 0.1089, 0.8687, 0.4128], ["As", 0.3843, 0.6438, 0.41], ["As", 0.6131, 0.3723, 0.4089], ["As", 0.8821, 0.1315, 0.4134], ["As", 0.6267, 0.8819, 0.4126], ["As", 0.8978, 0.6285, 0.4149], ["Ga", 0.0005, 0.2511, 0.365], ["In", 0.2481, 0.9979, 0.3678], ["Ga", 0.0012, 0.7496, 0.3644], ["In", 0.2566, 0.5084, 0.3643], ["Ga", 0.5031, 0.2524, 0.3621], ["In", 0.7549, 0.0056, 0.3647], ["Ga", 0.5059, 0.7575, 0.3649], ["In", 0.7553, 0.5038, 0.3673], ["As", 0.1151, 0.125, 0.319], ["As", 0.385, 0.375, 0.319], ["As", 0.1151, 0.625, 0.319], ["As", 0.385, 0.875, 0.319], ["As", 0.6151, 0.125, 0.319], ["As", 0.885, 0.375, 0.319], ["As", 0.6151, 0.625, 0.319], ["As", 0.885, 0.875, 0.319], ["Ga", 0.0, 0.0, 0.2735], ["In", 0.25, 0.25, 0.2735], ["Ga", 0.0, 0.5, 0.2735], ["In", 0.25, 0.75, 0.2735], ["Ga", 0.5, 0.0, 0.2735], ["In", 0.75, 0.25, 0.2735], ["Ga", 0.5, 0.5, 0.2735], ["In", 0.75, 0.75, 0.2735], ["As", 0.1151, 0.375, 0.2279], ["As", 0.385, 0.125, 0.2279], ["As", 0.1151, 0.875, 0.2279], ["As", 0.385, 0.625, 0.2279], ["As", 0.6151, 0.375, 0.2279], ["As", 0.885, 0.125, 0.2279], ["As", 0.6151, 0.875, 0.2279], ["As", 0.885, 0.625, 0.2279], ["Ga", 0.0, 0.25, 0.1823], ["In", 0.25, 0.0, 0.1823], ["Ga", 0.0, 0.75, 0.1823], ["In", 0.25, 0.5, 0.1823], ["Ga", 0.5, 0.25, 0.1823], ["In", 0.75, 0.0, 0.1823], ["Ga", 0.5, 0.75, 0.1823], ["In", 0.75, 0.5, 0.1823], ["As", 0.1151, 0.125, 0.1367], ["As", 0.385, 0.375, 0.1367], ["As", 0.1151, 0.625, 0.1367], ["As", 0.385, 0.875, 0.1367], ["As", 0.6151, 0.125, 0.1367], ["As", 0.885, 0.375, 0.1367], ["As", 0.6151, 0.625, 0.1367], ["As", 0.885, 0.875, 0.1367], ["Ga", 0.9944, 0.004, 0.0921], ["In", 0.2474, 0.2527, 0.0904], ["Ga", 0.0012, 0.4997, 0.0925], ["In", 0.2482, 0.7527, 0.0902], ["Ga", 0.499, 0.0024, 0.0887], ["In", 0.7442, 0.2473, 0.0878], ["Ga", 0.5048, 0.495, 0.092], ["In", 0.7462, 0.7512, 0.0907], ["As", 0.1094, 0.3794, 0.045], ["As", 0.3783, 0.128, 0.0425], ["As", 0.1099, 0.8857, 0.0469], ["As", 0.3826, 0.6136, 0.0501], ["As", 0.6058, 0.3722, 0.0411], ["As", 0.8717, 0.1058, 0.0422], ["As", 0.6168, 0.8741, 0.0416], ["As", 0.8772, 0.6126, 0.0481], ["Ga", 0.979, 0.2531, 0.0053], ["In", 0.2066, 0.0414, 0.0007], ["Ga", 0.9929, 0.7475, 0.0104], ["In", 0.2698, 0.4805, 0.0011], ["Ga", 0.4685, 0.2654, 0.9937], ["In", 0.7822, 0.9419, 0.9907], ["Ga", 0.5018, 0.7284, 0.006], ["In", 0.7674, 0.471, 0.9985], ["Y", 0.4897, 0.4084, 0.7071], ["O", 0.2608, 0.5575, 0.9426], ["O", 0.547, 0.1979, 0.953], ["O", 0.3209, 0.9276, 0.7527], ["O", 0.7853, 0.3359, 0.5065], ["O", 0.599, 0.6384, 0.976], ["Y", 0.1532, 0.2491, 0.9206], ["O", 0.5684, 0.7268, 0.742], ["O", 0.0369, 0.644, 0.7384], ["Si", 0.6538, 0.8345, 0.7372], ["O", 0.7137, 0.7425, 0.5144], ["O", 0.0702, 0.621, 0.9078], ["O", 0.4962, 0.5337, 0.6609], ["O", 0.5285, 0.5337, 0.9059], ["O", 0.7555, 0.5331, 0.9344], ["O", 0.0586, 0.2314, 0.7678], ["Si", 0.0754, 0.4844, 0.8959], ["Y", 0.5736, 0.408, 0.5518], ["O", 0.7551, 0.8446, 0.7705], ["O", 0.58, 0.9501, 0.7368], ["Y", 0.6266, 0.0516, 0.7949], ["Y", 0.3323, 0.0548, 0.8772], ["O", 0.2207, 0.78, 0.9271], ["Y", 0.8511, 0.3412, 0.9058], ["O", 0.0968, 0.171, 0.9781], ["O", 0.7677, 0.4498, 0.8453], ["O", 0.3169, 0.2291, 0.8982], ["O", 0.4986, 0.9169, 0.8171], ["Y", 0.6371, 0.3356, 0.8182], ["Y", 0.7671, 0.2773, 0.6153], ["Y", 0.0335, 0.2681, 0.6947], ["O", 0.4555, 0.1391, 0.5577], ["O", 0.2474, 0.6077, 0.5816], ["Si", 0.3339, 0.2097, 0.7028], ["Y", 0.9088, 0.8373, 0.8099], ["O", 0.5973, 0.599, 0.5623], ["Si", 0.0148, 0.1066, 0.8647], ["Si", 0.0342, 0.5189, 0.7604], ["O", 0.2775, 0.9334, 0.8273], ["O", 0.4883, 0.7375, 0.5087], ["O", 0.9135, 0.3731, 0.5723], ["O", 0.6713, 0.7195, 0.9038], ["O", 0.3499, 0.6987, 0.7111], ["O", 0.8081, 0.6422, 0.6669], ["O", 0.4119, 0.8754, 0.9001], ["O", 0.4313, 0.8892, 0.5656], ["Si", 0.809, 0.781, 0.6623], ["O", 0.0767, 0.8509, 0.7854], ["O", 0.8622, 0.328, 0.9763], ["O", 0.8843, 0.9098, 0.4889], ["Y", 0.1422, 0.9584, 0.5932], ["O", 0.1602, 0.1184, 0.5581], ["O", 0.4308, 0.9496, 0.488], ["O", 0.0136, 0.9961, 0.6509], ["Y", 0.1585, 0.3305, 0.8158], ["O", 0.3841, 0.4191, 0.4789], ["O", 0.8554, 0.2775, 0.7184], ["O", 0.5006, 0.7337, 0.6211], ["Y", 0.3199, 0.9712, 0.6813], ["O", 0.971, 0.4743, 0.8626], ["Y", 0.1874, 0.7521, 0.7481], ["O", 0.1457, 0.3718, 0.5813], ["O", 0.9029, 0.8612, 0.88], ["O", 0.1073, 0.6648, 0.9861], ["O", 0.9893, 0.0452, 0.8205], ["Si", 0.4064, 0.8468, 0.5189], ["Si", 0.6003, 0.6621, 0.5182], ["O", 0.013, 0.2468, 0.8637], ["O", 0.9357, 0.0117, 0.5801], ["Si", 0.8734, 0.5277, 0.8312], ["O", 0.1377, 0.4982, 0.7909], ["Y", 0.7976, 0.9002, 0.5555], ["Y", 0.6413, 0.6049, 0.6278], ["O", 0.0372, 0.4404, 0.7195], ["O", 0.3933, 0.8114, 0.9793], ["O", 0.0244, 0.5641, 0.5928], ["Y", 0.6162, 0.0473, 0.6783], ["Si", 0.7182, 0.2581, 0.7185], ["Si", 0.3814, 0.2473, 0.7949], ["O", 0.998, 0.4068, 0.6454], ["O", 0.7865, 0.8041, 0.6142], ["O", 0.3644, 0.2861, 0.7455], ["O", 0.5058, 0.193, 0.7989], ["O", 0.2595, 0.0653, 0.6279], ["Si", 0.0113, 0.9299, 0.6954], ["Si", 0.9151, 0.3471, 0.5216], ["Y", 0.1571, 0.0295, 0.7751], ["Si", 0.0274, 0.4232, 0.5969], ["O", 0.3979, 0.386, 0.5674], ["O", 0.598, 0.1371, 0.4901], ["Si", 0.4421, 0.6711, 0.7482], ["Y", 0.8922, 0.1546, 0.7731], ["O", 0.5403, 0.3041, 0.8773], ["Y", 0.3109, 0.2141, 0.5897], ["Si", 0.8226, 0.9728, 0.8882], ["O", 0.141, 0.8895, 0.7032], ["Si", 0.4398, 0.8545, 0.6134], ["O", 0.7475, 0.1987, 0.8113], ["O", 0.276, 0.8079, 0.5146], ["O", 0.655, 0.0065, 0.5523], ["O", 0.2752, 0.1632, 0.8066], ["O", 0.6781, 0.4319, 0.6077], ["Y", 0.5844, 0.8901, 0.8823], ["Y", 0.9885, 0.5785, 0.6741], ["Si", 0.3296, 0.8595, 0.9395], ["O", 0.3754, 0.7414, 0.7875], ["Y", 0.39, 0.4053, 0.895], ["O", 0.9843, 0.2281, 0.5172], ["Y", 0.861, 0.7054, 0.9118], ["O", 0.6591, 0.2518, 0.6727], ["O", 0.8889, 0.8027, 0.9715], ["O", 0.8699, 0.6623, 0.841], ["O", 0.4364, 0.1184, 0.6973], ["Si", 0.1122, 0.173, 0.5157], ["O", 0.7361, 0.9525, 0.9269], ["O", 0.7779, 0.0547, 0.6385], ["O", 0.7239, 0.2179, 0.9029], ["O", 0.7043, 0.836, 0.6891], ["O", 0.0343, 0.4014, 0.9324], ["O", 0.6446, 0.35, 0.7451], ["O", 0.5942, 0.5494, 0.488], ["O", 0.3415, 0.306, 0.6673], ["O", 0.1049, 0.0754, 0.4806], ["Y", 0.2562, 0.4633, 0.5345], ["Si", 0.375, 0.883, 0.7973], ["Y", 0.3481, 0.6397, 0.6444], ["O", 0.3624, 0.3585, 0.9685], ["O", 0.9103, 0.0763, 0.8964], ["O", 0.7421, 0.9687, 0.8468], ["O", 0.9115, 0.5023, 0.784], ["O", 0.1379, 0.0821, 0.8839], ["O", 0.6531, 0.2306, 0.5643], ["Si", 0.6266, 0.6028, 0.928], ["O", 0.4562, 0.5372, 0.7534], ["O", 0.9829, 0.4503, 0.5016], ["O", 0.3585, 0.36, 0.822], ["Si", 0.9103, 0.0652, 0.6256], ["O", 0.1661, 0.5783, 0.482], ["O", 0.2071, 0.2738, 0.5066], ["Si", 0.1286, 0.6596, 0.5995], ["O", 0.4905, 0.9509, 0.6435], ["O", 0.9416, 0.1964, 0.6352], ["Si", 0.5851, 0.1216, 0.5435], ["O", 0.9281, 0.8207, 0.6852], ["O", 0.9737, 0.0183, 0.7312], ["O", 0.1482, 0.648, 0.6507], ["O", 0.2151, 0.1413, 0.7103], ["Si", 0.5881, 0.1968, 0.9051], ["O", 0.3098, 0.8321, 0.6311], ["O", 0.2815, 0.9892, 0.9453], ["O", 0.5397, 0.078, 0.8836], ["O", 0.1881, 0.4247, 0.8775], ["O", 0.7104, 0.1267, 0.7357], ["Si", 0.1707, 0.6603, 0.9422], ["O", 0.087, 0.7823, 0.5859]]}, "definitions": "The barrier for holes is the channel's valence edge less the insulator's, and that for electrons is the insulator's conduction edge less the channel's. By our own rule, the glass's valence edge passes over one filled level for every 20 anions, which in oxides usually puts it 0.2 to 0.7 eV under the highest, and with nitrogen can put it further. Its conduction edge passes over up to as many empty levels that are spread over fewer than ten atoms.", "run_times": ["r²SCAN and HSE06 on the channel's crystal in our DFT code (8 atoms): 279 s on 16 vCPUs (AMD EPYC).", "melt, quench and vibrations of the glass with PET-MAD, 6 runs (110 atoms): 1,613 to 2,934 s each on 4 vCPUs (AMD EPYC).", "r²SCAN relaxation of the glass in our DFT code, 6 runs (110 atoms): 93 to 789 s each on 16 vCPUs (AMD EPYC, Intel Xeon).", "levels of the glass in our DFT code, once with HSE06 and twice with dielectric-dependent PBE0, 6 runs (110 atoms): 239 to 396 s each on 16 vCPUs (AMD EPYC, Intel Xeon).", "melt and quench of the insulator on the channel with PET-MAD, 10 runs (243 atoms): 724 to 1,472 s each on 16 vCPUs (AMD EPYC, Intel Xeon).", "r²SCAN relaxation of the stack in our DFT code, 10 runs (243 atoms): 233 to 810 s each on 16 vCPUs (AMD EPYC, Intel Xeon)."]}